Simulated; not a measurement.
{"formula": "MnScInTe3", "space_group": "Cmcm", "property": "altermagnetism and spin splitting", "method": {"name": "r²SCAN+rVV10", "program": "dft", "known_error": "Its classing of a given order agreed with a second analysis for all 137 antiferromagnets in our tests, so it is as sure as the calculated order and structure."}, "notes": ["In the calculated order, spins are opposed in all of the Mn–Mn pairs at 4.20 Å and in none at 5.70 Å. The real crystal's pattern can be another.", "The values leave out spin–orbit coupling.", "The remaining notes are on the crystal's structure and ground state.", "A non-collinear magnetic order, of which none was calculated, may be lower.", "Without a U, the gap in r²SCAN+rVV10 of a compound with moments on an open d shell can be several times too narrow.", "r²SCAN+rVV10 can choose the wrong magnetic order, or give one to a crystal that really has none."], "values": {"is_altermagnet": false, "largest_spin_moment_within_a_sphere_μB": 4.15}, "structure": {"cell": {"a": 4.205, "b": 14.906, "c": 11.136}, "sites": [["Mn", "4c", 0, 0.4596, 0.25], ["Sc", "4a", 0, 0, 0], ["In", "4c", 0, 0.7565, 0.25], ["Te", "4c", 0, 0.0731, 0.25], ["Te", "8f", 0, 0.365, 0.0474]], "relaxed_in": "r²SCAN+rVV10", "starting_structure": "a calculated one from the Open Quantum Materials Database"}, "ground_state": {"method": "r²SCAN+rVV10", "program": "dft", "energy_above_hull_meV_per_atom": 37, "magnetic_order": "antiferromagnetic"}, "notes_on_the_results": {"notes": ["It isn't an altermagnet, since a translation takes one spin's atoms to the other's, which makes the two spins' bands the same at every k-point. None of the orders that were searched is one."]}}